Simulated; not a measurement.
{"formula": "ZrNiB4", "space_group": "Pbam", "property": "electric field gradients and quadrupole couplings", "method": {"name": "r²SCAN", "program": "our DFT code", "known_error": "In our tests on 74 crystals, 83 quadrupole couplings of various elements lay typically 10% from the measured ones, and within 25% four times in five, though small ones can be far off."}, "notes": ["The gradients are for atoms at rest. Vzz is the tensor's principal value of largest size. A coupling is the size of eQVzz/h, for the isotope's tabulated quadrupole moment Q (Stone, IAEA, INDC(NDS)-0833, 2021). A site's number counts its element's sites in the structure's order.", "The gradient at Ni is less sure than the known error says. In our repeats of gradients over 0.3 × 10²¹ V/m² that passed our other checks, our DFT code's and VASP's sizes differed by over a quarter at 17 of 48 sites of Ni and 12 of 44 of Ir, against 4% of all others."], "caution": "Some of these results are doubtful; see the notes after them.", "structure": {"cell": {"a": 5.785, "b": 11.223, "c": 3.277}, "sites": [["Zr", "4g", 0.1256, 0.1516, 0], ["Ni", "4g", 0.133, 0.4116, 0], ["B", "4h", 0.0266, 0.6937, 0.5], ["B", "4h", 0.1165, 0.5484, 0.5], ["B", "4h", 0.1336, 0.9679, 0.5], ["B", "4h", 0.2122, 0.8133, 0.5]], "relaxed_in": "r²SCAN", "starting_structure": "a calculated one from the Alexandria database"}, "values": {"sites": {"Zr": {"Vzz_1e21_V_per_m2": -1.35, "asymmetry": 0.62, "isotope": "91Zr", "quadrupole_coupling_size_MHz": 5.75, "highest_NQR_line_MHz": 1.62}, "Ni": {"Vzz_1e21_V_per_m2": 3.44, "asymmetry": 0.22, "isotope": "61Ni", "quadrupole_coupling_size_MHz": 13.5, "highest_NQR_line_MHz": 6.8}, "B1": {"Vzz_1e21_V_per_m2": 0.93, "asymmetry": 0.64, "Vzz_axis": "along c", "isotope": "11B", "quadrupole_coupling_size_MHz": 0.913, "highest_NQR_line_MHz": 0.487}, "B2": {"Vzz_1e21_V_per_m2": 1.32, "asymmetry": 0.25, "Vzz_axis": "along c", "isotope": "11B", "quadrupole_coupling_size_MHz": 1.3, "highest_NQR_line_MHz": 0.655}, "B3": {"Vzz_1e21_V_per_m2": 1.06, "asymmetry": 0.47, "Vzz_axis": "along c", "isotope": "11B", "quadrupole_coupling_size_MHz": 1.04, "highest_NQR_line_MHz": 0.538}, "B4": {"Vzz_1e21_V_per_m2": 0.81, "asymmetry": 0.41, "Vzz_axis": "along c", "isotope": "11B", "quadrupole_coupling_size_MHz": 0.797, "highest_NQR_line_MHz": 0.41}}}, "ground_state": {"method": "r²SCAN", "program": "our DFT code", "energy_above_hull_meV_per_atom": 8, "magnetic_order": "none"}, "notes_on_the_results": {"notes": ["By Löwdin's projections, B1's p orbital along the axis of Vzz holds 0.88 electrons, and the two across it 0.90 each on average; B2's p orbital along the axis of Vzz holds 0.87 electrons, and the two across it 0.91 each on average; B3's p orbital along the axis of Vzz holds 0.87 electrons, and the two across it 0.90 each on average. These counts move charge from anions to cations, so they compare only between sites with like neighbours, and to about 0.03 electron. In our tests an imbalance of under 0.2 electron followed the gradient poorly.", "At Zr and Ni, a coarser mesh of k-points may change the gradient by up to a quarter, or by 0.04 × 10²¹ V/m² where it is small."]}, "run_times": {"this_property": ["Our DFT code, r²SCAN single point with electric field gradients, 2 runs (24 atoms): 11 s (396 k-points) and 13 s (864 k-points) on 16 vCPUs (AMD EPYC).", "Our DFT code, r²SCAN single point (24 atoms, 396 k-points): 25 s on 16 vCPUs (Intel Xeon).", "Together these used 13 vCPU-minutes."]}}